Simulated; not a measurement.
{"formula": "Mn2GeC", "space_group": "P6_3/mmc", "property": "Bader charges", "method": {"name": "r²SCAN, with Bader's analysis of the density", "program": "our DFT code", "known_error": "In our tests on over 100 crystals, our DFT code's and VASP's mean charges of an element differed by 0.01 e in the median, and by about 0.3 e at most, in perchlorates, where our DFT code's match a calculation with all the electrons."}, "notes": ["A Bader charge is not an oxidation state: in a salt it's usually smaller, and in an alloy it also counts how the atoms share the space.", "Our own script averages the atoms' charges, and gives any maximum of the density on a bond between two like atoms of a non-metal or metalloid to those atoms.", "Electrons between the atoms, as in an electride, count as an atom's unless the density has a maximum there.", "The remaining notes are on the crystal's structure and ground state.", "r²SCAN can give a metal moments that are too large, or that the real one lacks, and can choose the wrong order."], "structure": {"cell": {"a": 2.958, "c": 11.844}, "sites": [["Mn", "4f", "1/3", "2/3", 0.5872], ["Ge", "2c", "1/3", "2/3", 0.25], ["C", "2a", 0, 0, 0]], "relaxed_in": "r²SCAN", "starting_structure": "a calculated one, made by putting other elements into a structure from the Materials Project or the Crystallography Open Database and relaxing it with the learned potential PET-OMat"}, "values": {"mean_charges_e": {"Mn": 0.9, "Ge": -0.43, "C": -1.36}, "mean_basin_volumes_Å3": {"Mn": 9.2, "Ge": 16.8, "C": 9.6}}, "ground_state": {"method": "r²SCAN", "program": "our DFT code", "energy_above_hull_meV_per_atom": 69, "magnetic_order": "antiferromagnetic"}, "run_times": {"this_property": ["Our DFT code, r²SCAN single point with Bader charges (8 atoms, 1,445 k-points, spin-polarised): 93 s on 4 vCPUs (AMD EPYC)."]}}